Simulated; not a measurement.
{"formula": "KTl2RhCl6", "space_group": "P2_1/c", "property": "orbital make-up of the electronic states", "method": {"name": "r²SCAN+rVV10, with Löwdin's projections of the states", "program": "our DFT code", "known_error": "In our tests on 61 crystals, our DFT code and VASP agreed within 0.05 eV on a centre and 1 point on a share nine times in ten, but another choice of orbitals often changes a share by 10 to 60% of itself, and typically moves a centre by 0.1 eV, or by 0.3 for an early metal's d and 0.7 for a metal's p."}, "notes": ["Our DFT code projects the states on free atoms' orbitals, made orthogonal by Löwdin's method, and our own script averages over energy, so counts and shares are approximate.", "A shell's centre is the mean energy of the middle 80% of its filled states, over all its element's atoms, and its marks are the means around their 10% and 90% points. Its count includes its share of the bonds, so a formally empty shell has one too.", "Energies are from the valence-band top, and states are counted down to −12 eV, or −17 for K 3p, Tl 6s, Tl 6p and Cl 3p. A shell may have gaps between its marks, so its centre is a mean and needn't be a level. Weight in a distant band can pull a mark far out, and the centre too.", "The shares of the highest filled and the lowest empty state are means over any states that are degenerate with them. Those within 0.3 eV can differ, since a flatter band nearby can outweigh that state.", "The rest of the states lies in shells that aren't named, such as most elements' outer s, or in no orbital, as between the atoms. Most metals' empty p shells aren't projected on, so their neighbours' counts and shares take in part of that weight.", "These states are calculated without spin–orbit coupling, which would split Tl 6p.", "The remaining notes are on the crystal's structure and ground state.", "In our tests on compounds of Rh, Ir, Pd, Pt or Au with oxygen or a halogen, the gap in r²SCAN+rVV10 was typically 30 to 50% narrower than HSE06's, which may itself be too wide."], "structure": {"cell": {"a": 6.766, "b": 7.785, "c": 12.154, "beta": 121.99}, "sites": [["K", "2a", 0, 0, 0], ["Tl", "4e", 0.2121, 0.0768, 0.7504], ["Rh", "2d", 0.5, 0, 0.5], ["Cl", "4e", 0.1765, 0.1539, 0.471], ["Cl", "4e", 0.2947, 0.739, 0.4504], ["Cl", "4e", 0.3705, 0.0346, 0.2801]], "relaxed_in": "r²SCAN+rVV10", "starting_structure": "a calculated one from the Alexandria database"}, "values": {"filled_shells": {"K 3p": {"electrons_per_atom": 6.0, "centre_eV": -12.65, "lower_mark_eV": -12.7, "upper_mark_eV": -12.6}, "Tl 6s": {"electrons_per_atom": 1.9, "centre_eV": -3.52, "lower_mark_eV": -5.2, "upper_mark_eV": -0.8}, "Tl 6p": {"electrons_per_atom": 0.8, "centre_eV": null, "lower_mark_eV": null, "upper_mark_eV": -1.0}, "Rh 4d": {"electrons_per_atom": 7.6, "centre_eV": -2.28, "lower_mark_eV": -4.6, "upper_mark_eV": -0.3}, "Cl 3p": {"electrons_per_atom": 5.4, "centre_eV": -2.67, "lower_mark_eV": -4.6, "upper_mark_eV": -1.1}}, "shares_within_0.3_eV_of_the_valence_band_top_percent": {"Rh 4d": 44, "Cl 3p": 42, "Tl 6s": 11, "Tl 6p": 2, "the rest": 1}, "shares_within_0.3_eV_of_the_conduction_band_bottom_percent": {"Rh 4d": 50, "Cl 3p": 39, "Tl 6p": 3, "the rest": 8}, "shares_of_the_highest_filled_state_percent": {"Cl 3p": 44, "Rh 4d": 42, "Tl 6s": 12, "Tl 6p": 1, "the rest": 1}, "shares_of_the_lowest_empty_state_percent": {"Rh 4d": 50, "Cl 3p": 31, "Tl 6p": 6, "the rest": 13}}, "ground_state": {"method": "r²SCAN+rVV10", "program": "our DFT code", "energy_above_hull_meV_per_atom": 33, "magnetic_order": "none"}, "notes_on_the_results": {"notes": ["Part of Tl 6p lies far down, among the s bands, which pull its lower mark down to −15.1 eV, and can pull its centre too, which comes out at −5.06 eV, so neither is given as a value.", "The highest energy at which K 3p holds most of the states is −12.60 eV, and the next band begins 2.50 eV above that."]}, "run_times": {"this_property": ["Our DFT code, r²SCAN+rVV10 single point with density of states (20 atoms, 48 k-points, 336-point k-mesh for the density of states): 46 s on 16 vCPUs (Intel Xeon)."]}}